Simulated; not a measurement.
{"film": "amorphous In–Ga–Zn oxide (In:Ga:Zn = 4:1:1)", "defect": "one added H", "method": "Plane-wave PAW DFT in VASP 6.6.1, with the potentials In_d, Ga_d_GW, Zn, O and H, at 450 eV, in a periodic amorphous cell of about 72 metal atoms, made self-consistent at the one k-point (¼, ¼, ¼). Each run begins with a rough one in PBEsol, which in a charged cell gives a BRMIX warning, as it starts from neutral atoms. Every run is a single point at a structure that r²SCAN relaxed in our DFT code, in a cell that a learned potential had quenched. A defect's structure is a minimum from a search about one site. It needn't be the lowest there, nor its charge the stable one. The cell has one defect for about 100 O, and a uniform background cancels any charge. Its O are matched to the perfect film's by the least movement, which also names any vacant site, and a distance from the defect is from the nearest of that site and its H. r²SCAN and LAK are meta-GGAs, and HSE06 is a screened hybrid. A quadrupole coupling, as NMR sees it, is C_Q = eQV_zz/h, where V_zz is the largest principal value in size of the electric field gradient at the nucleus, with the atoms at rest and no spin. η is that tensor's asymmetry, from 0 to 1, and near 1 the sign of C_Q means little. Q is 2.85783 for ²H, −25.58 for ¹⁷O, 772 for ¹¹⁵In, 107 for ⁷¹Ga and 122 for ⁶⁷Zn, in mb (Pyykkö, Mol. Phys. 116, 1328, 2018), the last good to 8%. The cores are frozen, so their polarisation is left out. The atoms described are any H, any hydroxyl's O, the nearest metal to any H on metal and, where electrons are trapped, the nearby metal or pair of metals whose spheres gain most s electrons in r²SCAN. Beside an H, those must also match the metals that hold the electrons in our DFT code. If that leaves no O or no metal, the most changed one is added, which is that within 4 Å whose 1s level the defect moves most, up or down. In, Ga and Zn count as bonded to O within 2.65, 2.35 and 2.5 Å, and to H within 2.45, 2.2 and 2.25, and H to O within 1.3.", "film's_making": "The film is modelled by 7 cubic, periodic and stoichiometric cells of 174 atoms, with no surface and no hydrogen of their own. A learned potential cooled each from a melt, at 10 K/ps from 1,900 to 700 K, at no pressure. 1 more of this film's cells was dropped for beginning to crystallise. r²SCAN relaxed the cells to zero pressure, though a cube keeps a shear stress of about 1 GPa, and aged them: it put a vacancy (neutral, and +2) or a proton at each O, or a hydride beside each metal atom, relaxed, undid that and relaxed again, and kept any form that was over 0.04 eV lower with no O–O or metal–metal bond. A wider search can still find lower ones. A sputtered or ALD film isn't made so, and its structure may differ.", "known_errors": "Against PySCF's r²SCAN with all electrons in 11 small molecules, the gradients at In, Ga and Zn were on average 10 to 12% too small with the usual potentials, and 2 to 4% with semicore ones, which free the next s and p shells. With either they were about 4% too small at O, and 3% too large at H. In four cells of amorphous InGaZnO₄, semicore potentials raised In's by 10%, Ga's by 9% and Zn's by 4%. No value here is corrected for that. In five defects' cells with the usual potentials, a cutoff of 600 eV or four k-points moved an element's in r²SCAN by under 1% on average. No larger cell was tried, and no second code has repeated a film.", "lab_check": "Against seven measured couplings of Zn, Ga and O in crystalline oxides and hydroxides, r²SCAN's median miss was 20%, which misses our bar of 15%, LAK's 20% and HSE06's 18%. r²SCAN's were 20 to 26% too small at three Ga, 43% at the one Zn, and up to 17% too large at three O. With semicore potentials, which we tried afterwards, its median miss was 18%. We found none at In or H, or in a film.", "series": "Quadrupole couplings: added H atoms in amorphous In–Ga–Zn oxide (In:Ga:Zn = 4:1:1)", "cell": {"name": "cell 7, site 164", "atoms_with_no_defect": "In48 Ga12 Zn12 O102", "side_Å": 13.24, "film's_density_g/cm³": 6.37}, "charge": "+1", "hydrogen_is": "a hydroxyl", "atoms_within_4_Å_of_the_defect_or_described_below,_by_their_numbers_in_this_cell,_xyz_in_Å": "H 174: 0.00 0.00 0.00; O 119: 0.83 0.31 0.39; O 128: -2.35 0.47 -0.12; O 75: -1.52 -1.09 1.88; In 2: 0.94 2.50 -0.24; O 164: -1.21 -0.72 -2.30; Zn 60: -1.60 1.22 -1.82; Zn 63: 0.24 -1.88 2.04; In 13: -2.19 -1.67 -0.49; In 36: 2.58 -1.23 -0.22; O 78: 1.88 -0.80 -2.15; In 15: -2.00 0.94 2.02; O 108: -1.22 2.74 1.09; O 160: -0.26 2.47 -2.03; In 27: 1.62 0.67 2.71; O 155: 1.50 -2.75 0.87; Ga 58: 0.38 -0.75 -3.20; O 72: 1.38 2.59 1.83; O 136: 3.27 -0.09 1.57; O 168: -0.42 1.28 3.55; O 115: -1.15 -3.58 -0.57; O 99: 1.16 -1.18 3.55", "about_this_form": ["A wider search in r²SCAN has since found a lower form at this site and charge."], "nuclei": [{"nucleus": "²H of atom 174", "is": "a hydroxyl's H", "neighbours_(and_how_many_O_each_metal_has)": "nearest O at 0.965 and 2.40 Å; its O has In at 2.28 Å (6 O), In at 2.41 Å (6 O), In at 2.48 Å (6 O)", "C_Q_MHz": {"r²SCAN": 0.309, "LAK": 0.311, "HSE06": 0.311}, "η": {"r²SCAN": 0.04, "LAK": 0.04, "HSE06": 0.04}}, {"nucleus": "¹⁷O of atom 119", "is": "a hydroxyl's O", "neighbours_(and_how_many_O_each_metal_has)": "In at 2.28 Å (6 O), In at 2.41 Å (6 O), In at 2.48 Å (6 O); H at 0.965 Å", "from_the_defect_Å": 0.97, "in_the_perfect_film": "In at 2.23 Å (6 O), In at 2.23 Å (6 O), In at 2.23 Å (6 O)", "moved_from_there_Å": 0.19, "in_the_perfect_film_in_r²SCAN": {"C_Q_MHz": 3.34, "η": 0.86}, "C_Q_MHz": {"r²SCAN": -6.75, "LAK": -7.06, "HSE06": -6.75}, "η": {"r²SCAN": 0.49, "LAK": 0.43, "HSE06": 0.51}}, {"nucleus": "¹¹⁵In of atom 27", "is": "the most changed metal within 4 Å", "neighbours": "O at 2.09, 2.09, 2.13, 2.15, 2.29 and 2.48 Å; nearest metal Zn at 2.98 Å", "from_the_defect_Å": 3.23, "in_the_perfect_film": "O at 2.11, 2.12, 2.15, 2.16, 2.23 and 2.32 Å; nearest metal Zn at 2.90 Å", "moved_from_there_Å": 0.1, "in_the_perfect_film_in_r²SCAN": {"C_Q_MHz": 138, "η": 0.46}, "C_Q_MHz": {"r²SCAN": -176, "LAK": -175, "HSE06": -186}, "η": {"r²SCAN": 0.55, "LAK": 0.56, "HSE06": 0.55}}], "other_atoms_within_4_Å": {"columns": "the atom (and its neighbours), its distance from the defect in Å, C_Q in MHz in the perfect film in r²SCAN, the same here in r²SCAN, LAK and HSE06, and η here in r²SCAN", "rows": ["O 128 (In2GaZn) 2.40 -1.91 -1.89 -1.84 -2.00 0.16", "O 75 (In3Zn) 2.65 3.28 3.32 3.17 3.46 0.48", "In 2 (6 O) 2.68 169 -160 -160 -170 0.73", "O 164 (In2GaZn) 2.69 -3.11 -3.05 -2.84 -3.23 0.49", "Zn 60 (4 O) 2.71 -26.7 -26.7 -27.0 -28.2 0.40", "Zn 63 (4 O) 2.79 19.6 19.4 19.7 19.8 0.40", "In 13 (6 O) 2.80 181 170 167 180 0.60", "In 36 (6 O) 2.87 177 264 262 278 0.54", "O 78 (In2Ga) 2.97 4.69 4.91 4.57 5.14 0.51", "In 15 (6 O) 2.99 -247 -241 -239 -253 0.63", "O 108 (In4) 3.19 -3.13 -3.00 -2.85 -3.15 0.50", "O 160 (In2Zn) 3.20 4.12 4.34 4.07 4.52 0.08", "O 155 (In2GaZn) 3.25 2.94 2.88 2.67 3.06 0.34", "Ga 58 (4 O) 3.31 11.4 10.8 10.9 11.3 0.42", "O 72 (In4) 3.46 1.65 1.66 1.58 1.75 0.54", "O 136 (In4) 3.63 1.60 1.56 1.46 1.63 0.89", "O 168 (In3Ga) 3.80 -3.22 -2.96 -2.84 -3.03 0.25", "O 115 (In4) 3.80 -2.67 -2.65 -2.47 -2.80 0.30", "O 99 (InZn3) 3.92 3.47 3.52 3.32 3.67 0.72"]}, "run_times": ["r²SCAN ground state, with core levels and field gradients, in VASP, 2 runs (174 to 175 atoms): 529 to 1,777 s each on 16 vCPUs (AMD EPYC, Intel Xeon).", "LAK ground state, with core levels and field gradients, in VASP (175 atoms): 842 s on 16 vCPUs (Intel Xeon).", "HSE06 ground state, with core levels and field gradients, in VASP (175 atoms): 3,636 s on 16 vCPUs (Intel Xeon)."]}